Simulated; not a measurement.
{"series": "Capture at the (+1/0) level of interstitials in zinc-blende ZnSe", "what_changes": "the atom that is put in", "about": "These values are gathered from the members' own records, and the series may have further members that aren't given here. A pair of members is compared in the methods that have both. The methods disagree on it if two put it in opposite orders, each by more than any stated margin, and it's otherwise too close to tell if one is within that margin. Signs are counted likewise. A percentage is null where the mean size is within the margin. Agreement between methods doesn't show that they're right.", "quantities": [{"quantity": "the level above the valence band, in eV", "methods_and_checks": ["DFT, in supercells of 120 to 224 sites, with the screened hybrid HSE06, r²SCAN with 1/ε∞ of exact exchange (DD-r²SCAN), the middle-range hybrid HISS and plain r²SCAN. Each has its own band edges and its own curves, along the line between the two charges' minima. A small v is a vacancy. HSE06's levels passed their lab check, missing 55 measured ones, mostly in Si, Ge and GaN, by 0.13 eV on average (10% of the gap), while HISS's and r²SCAN's failed it. HSE06's differences within a host missed by 0.14 eV, nearly their own mean size, its only three in oxides were about 0.4 eV too shallow, and no gate oxide or silicon nitride was checked."], "members": [{"member": "H_i", "note": "0 is never the stable charge. Its own record has further notes.", "HSE06": 2.23, "DD-r²SCAN": 2.3, "HISS": 2.51, "r²SCAN": 1.78}, {"member": "Se_i", "HISS": 0.53}]}, {"quantity": "the mean of the two charges' relaxation energies, in eV", "methods_and_checks": ["DFT, in supercells of 120 to 224 sites, with the screened hybrid HSE06, r²SCAN with 1/ε∞ of exact exchange (DD-r²SCAN), the middle-range hybrid HISS and plain r²SCAN. Each has its own band edges and its own curves, along the line between the two charges' minima. A small v is a vacancy. These missed their lab check: 20 in HSE06, mostly in GaN, were too large by 0.17 eV on average (53% of their mean), as an offset and not a factor, though changes within a host were good to 28%."], "members": [{"member": "H_i", "note": "0 is never the stable charge. Its own record has further notes. HSE06's, DD-r²SCAN's, HISS's and r²SCAN's rest on an extended curve."}, {"member": "Se_i", "note": "r²SCAN's rests on an extended curve.", "HSE06": 0.33, "HISS": 0.39, "r²SCAN": 0.29}]}, {"quantity": "the classical barrier to capturing an electron, in eV, where the level is in the gap and the curves give one under 2.5", "methods_and_checks": ["DFT, in supercells of 120 to 224 sites, with the screened hybrid HSE06, r²SCAN with 1/ε∞ of exact exchange (DD-r²SCAN), the middle-range hybrid HISS and plain r²SCAN. Each has its own band edges and its own curves, along the line between the two charges' minima. A small v is a vacancy. These missed their lab check: half of 16 in HSE06 were 0.12 to 2.3 eV where the measured activation energy is under 0.09, so a high one doesn't show that the real capture is slow."], "members": [{"member": "H_i", "note": "0 is never the stable charge. Its own record has further notes. HSE06's and DD-r²SCAN's rest on an extended curve."}, {"member": "Se_i"}]}, {"quantity": "the classical barrier to capturing a hole, in eV, where the level is in the gap and the curves give one under 2.5", "methods_and_checks": ["DFT, in supercells of 120 to 224 sites, with the screened hybrid HSE06, r²SCAN with 1/ε∞ of exact exchange (DD-r²SCAN), the middle-range hybrid HISS and plain r²SCAN. Each has its own band edges and its own curves, along the line between the two charges' minima. A small v is a vacancy. These missed their lab check: half of 16 in HSE06 were 0.12 to 2.3 eV where the measured activation energy is under 0.09, so a high one doesn't show that the real capture is slow."], "members": [{"member": "H_i", "note": "0 is never the stable charge. Its own record has further notes."}, {"member": "Se_i", "note": "HSE06's, HISS's and r²SCAN's rest on an extended curve.", "HSE06": 0.01, "HISS": 0.03, "r²SCAN": 0.01}]}]}